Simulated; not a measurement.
{"formula": "LiBr·H2O", "space_group": "Cmcm", "property": "elastic stiffness", "method": {"name": "r²SCAN, from the stresses under strains of about 1% with the atoms relaxed, at 0 K", "program": "dft", "known_error": "In our tests of r²SCAN on semiconductors and insulators without moments, the bulk modulus was typically 6% from the measured one (167 crystals), and the shear modulus 4%, mostly too high (57)."}, "notes": ["The constants are the independent ones, in Voigt's notation, with x along a and y in the plane of a and b.", "The first three moduli are a polycrystal's, as Hill's means of Reuss's and Voigt's bounds, and they give the sound speeds and the Debye temperature. The hydrostatic bulk modulus is a single crystal's, in the limit of zero pressure. The minimum conductivity is Cahill's estimate of what vibrations alone would carry in the same solid fully disordered, at high temperature, and isn't the crystal's.", "An elastically stable crystal can still have unstable vibrations.", "The remaining notes are on the crystal's structure and ground state.", "The gap in r²SCAN is typically 20 to 30% too narrow, by our tests."], "values": {"bulk_modulus_GPa": 25.6, "shear_modulus_GPa": 14.6, "young_modulus_GPa": 36.8, "poisson_ratio": 0.26, "elastically_stable": true, "elastic_constants_GPa": {"C11": 46.8, "C12": 14.5, "C13": 16.3, "C22": 42.1, "C23": 16.5, "C33": 47.7, "C44": 16.4, "C55": 15.9, "C66": 11.6}, "density_g_per_cm3": 2.75, "hydrostatic_bulk_modulus_GPa": 25.6, "bulk_modulus_bounds_GPa": [25.6, 25.6], "shear_modulus_bounds_GPa": [14.5, 14.7], "universal_anisotropy_index": 0.1, "bulk_over_shear_modulus": 1.76, "young_moduli_along_x_y_z_GPa": [39.1, 34.5, 38.5], "linear_compressibilities_along_x_y_z_per_TPa": [12.8, 14.9, 11.5], "longitudinal_sound_speed_km_per_s": 4.05, "transverse_sound_speed_km_per_s": 2.31, "mean_sound_speed_km_per_s": 2.56, "debye_temperature_K": 327, "minimum_lattice_thermal_conductivity_W_per_m_K": 0.89}, "measured": ["Measured on LiBr(H2O) (phase not stated): density 2.51 g/cm³."], "structure": {"cell": {"a": 8.062, "b": 7.97, "c": 7.898}, "sites": [["Li", "4a", 0, 0, 0], ["Li", "4c", 0, 0.3068, 0.25], ["O", "8f", 0, 0.2573, -0.0013], ["H", "16h", 0.0946, 0.3056, 0.5614], ["Br", "8g", 0.2432, 0.0258, 0.25]], "relaxed_in": "r²SCAN", "starting_structure": "a measured one from the Crystallography Open Database"}, "ground_state": {"method": "r²SCAN", "program": "dft", "energy_above_hull_meV_per_atom": 0, "magnetic_order": "none"}, "run_times": {"this_property": ["r²SCAN relaxation in a fixed cell for the elastic constants, 7 runs (20 atoms, 72 k-points): from 6 s (2 steps) to 15 s (6 steps) on 16 vCPUs (AMD EPYC), summing to 78 s."]}}